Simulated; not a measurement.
{"formula": "SbOF3", "space_group": "P-1", "property": "point defect", "of": {"defect": "F vacancy", "site": ["F", "2i", 0.4011, 0.1293, 0.2699]}, "method": {"name": "r²SCAN+rVV10 supercell at one k-point, searched from several starting structures in PBEsol, corrected for its size, and set against HSE06's band edges", "program": "VASP 6.6.1, with our DFT code for the band edges and the permittivity, and pydefect 0.10.1 for the correction", "known_error": "Seven anion vacancies' levels were 0.6 eV from measured ones on average; formation energies were 0.5 eV off for Schottky and Frenkel pairs, nearly all in halides, and a like calculation of neutral oxygen vacancies was 0.8 eV off."}, "notes": ["The remaining notes are on the crystal's structure and ground state.", "The gap of a halide in r²SCAN+rVV10 is typically 25 to 35% too narrow, by our tests."], "caution": "Some of these results are doubtful; see the notes after them.", "structure": {"cell": {"a": 5.428, "b": 7.787, "c": 8.277, "alpha": 95.44, "beta": 115.02, "gamma": 100.42}, "sites": [["Sb", "2i", 0.0284, 0.0281, 0.2103], ["Sb", "2i", 0.0877, 0.3159, 0.5736], ["O", "2i", 0.0314, 0.7688, 0.6785], ["O", "2i", 0.1288, 0.8903, 0.3969], ["F", "2i", 0.0641, 0.8587, 0.0159], ["F", "2i", 0.184, 0.4475, 0.8003], ["F", "2i", 0.2336, 0.559, 0.5192], ["F", "2i", 0.3437, 0.1038, 0.9061], ["F", "2i", 0.4011, 0.1293, 0.2699], ["F", "2i", 0.4458, 0.2766, 0.6463]], "relaxed_in": "r²SCAN+rVV10", "starting_structure": "a calculated one from the Alexandria database"}, "values": {"host_band_gap_eV": 4.9, "stable_charges": [1, 0, -1], "transition_levels": [{"charges": "+1/0", "above_valence_band_eV": 2.98, "below_conduction_band_eV": 1.91}, {"charges": "0/-1", "above_valence_band_eV": 3.21, "below_conduction_band_eV": 1.69}], "formation_energy_with_fermi_level_at_valence_band_top_eV": {"+1": -1.51, "0": 1.47, "-1": 4.68}, "formation_energy_with_fermi_level_in_mid_gap_eV": 0.93, "growth_for_these_energies": {"chemical_potentials_from_elements_at_0_K_eV": {"F": -2.1}, "in_equilibrium_with": ["the phases into which the crystal would decompose, in its place", "solid SbF₅ (structure by analogy)", "solid SbO₂F from our own calculations", "solid Sb₇F₂₉ from the Materials Project"]}, "unpaired_electrons": {"+1": 0, "0": 1, "-1": 0}, "capture_of_a_carrier": {"charge_before": 0, "captures": "hole", "zero_phonon_line_eV": 2.99, "relaxation_energy_eV": 1.75, "mean_phonon_energy_meV": 44, "huang_rhys_factor": 39.8, "classical_barrier_to_nonradiative_capture_eV": 0.22, "emission_peak_if_radiative_eV": 1.23, "emission_width_at_300_K_eV": 0.79}}, "ground_state": {"method": "r²SCAN+rVV10", "program": "our DFT code", "energy_above_hull_meV_per_atom": 33, "magnetic_order": "none"}, "notes_on_the_results": {"notes": ["Charges from +1 to −1 were calculated, in a supercell of 60 atoms whose images lie 9.6 Å apart. There, at one mean-value k-point, away from Γ, VASP relaxed seven defect structures with PBEsol, and then, with r²SCAN+rVV10, the best at each charge that the defect held. A relaxation stops, often at its first step in the second functional, once it is predicted to gain under 4 meV more in the first or 8 meV in the second, and that gain is counted. One that runs out of steps may have up to 50 meV left. The size correction (after Kumagai and Oba) uses a static permittivity of 2.9 to 7.2 by axis. Of three sites it is on the one that is lowest at a charge of +1, by 0.09 and 0.42 eV in PBEsol. Its other charges were started only there, and on another site its levels may differ. Of the six sites that F has, only three were calculated.", "Aligned by the mean electrostatic potential, HSE06's valence-band top lies 0.96 eV below r²SCAN+rVV10's, and its conduction-band bottom 0.39 eV above r²SCAN+rVV10's, whose gap is 3.55 eV with the supercell's settings. These values leave out spin–orbit coupling, which hardly changes the ground state's gap. Unless it is said below, a deep level stays put while those edges move, so its depth changes by that edge's shift.", "At a charge of +1, its nearest Sb (at first 1.86 Å away) moves about 0.5 Å outwards. At a charge of 0, with one unpaired electron and 55% of the atoms' spin on one Sb and one O, its nearest Sb (at first 1.86 Å away) moves about 0.05 Å inwards. At a charge of −1, its nearest Sb (at first 1.86 Å away) moves about 0.45 Å inwards.", "By these energies the crystal can't form from F₂ and O₂ at 1000 K and 1 bar (−1.09 eV for F and −1.10 eV for O), so, of the growths that its competing phases allow, the one that needs the least of those gases is taken, whether or not it is the best. These energies put the crystal 33 meV per atom above its competing phases of other formulas, so it is taken as level with them, which narrows the chemical potentials' range or fixes them.", "At a charge of 0 the defect can capture a hole from the valence-band top, which frees 2.99 eV. The atoms then move, by 7.0 amu^½ Å in mass-weighted distance, and give 1.75 eV to phonons, so the emission peaks at 1.23 eV. Of that relaxation, 0.40 eV is the correction for the cell's size, mostly for the ions' polarisation beyond it. The motion and its forces are only those within the cell. By the forces that set off that motion, the phonons' mean energy is 44 meV, and so the Huang–Rhys factor is 40. That makes the band 0.65 eV wide at half its height in the cold, and 0.79 eV at 300 K. The two states' parabolas cross 0.22 eV up, which is the classical barrier to capture without light. Any error in HSE06's gap passes into these energies. Stiff modes rule the phonons' mean energy, so the Huang–Rhys factor is a lower bound. The hole is taken from its band's edge, though by this method it first traps itself in this crystal, by 1.46 eV, which would lower the zero-phonon line by as much. In our tests in GaN, this method's emission peaks were 0.15 to 0.9 eV too low.", "With the Fermi level less than 1.51 eV above the valence-band top, or less than 0.22 eV below the conduction-band bottom, its energy is below zero, so it would form until it had pushed the Fermi level back.", "The charge 0 is stable by only 0.11 eV, which is within this method's error, so it may not be stable at all. HSE06 often makes so wide a gap too narrow, by a few tenths of an eV or, in the widest, by over 2 eV, so levels may lie further from one edge or both than is given, and one just inside the true gap may be missed. The edges' error also passes into the formation energies of charged states, and of those with a shallow or localised carrier.", "The remaining notes are on the crystal's structure and ground state.", "The crystal's relaxation moved far from the starting structure.", "Another structure of this formula, one built by analogy with a form of IOF₃, in space group P2_12_12_1, whose strongest bonds, judged by their lengths, form a three-dimensional network, lies 27 meV per atom below the crystal."]}, "run_times": {"this_property": ["Our DFT code, r²SCAN single point (20 atoms, 40 k-points): 17 s on 4 vCPUs (AMD EPYC).", "Our DFT code, r²SCAN single point (20 atoms, 140 k-points): 16 s on 16 vCPUs (AMD EPYC).", "Our DFT code, r²SCAN single point with band energies, 2 runs (20 atoms, 40 k-points): 8 s (bands at 14 k-points) and 24 s (bands at 128 k-points) on 16 vCPUs (AMD EPYC).", "Our DFT code, HSE06 single point with band energies (20 atoms, 18 k-points, bands at 1 k-point): 51 s on 16 vCPUs (AMD EPYC).", "Our DFT code, r²SCAN single point with band energies (20 atoms, 72 k-points, bands at 4 k-points): 8 s on 16 vCPUs (AMD EPYC).", "Our DFT code, r²SCAN DFPT Γ-point phonons, permittivity and Born charges with their ground state (20 atoms, 40 k-points, further k-points of its own for the field's response): 82 s on 16 vCPUs (Intel Xeon).", "pydefect, finite-size charge corrections, 8 runs: 2 to 3 s each on 4 vCPUs, summing to 20 s.", "Its runs, timed or not, include those on the perfect crystal, and any on an element, but not those behind its hull of competing phases."]}}